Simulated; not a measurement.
{"formula": "La2Ni2InAl", "space_group": "Cm", "property": "Bader charges", "method": {"name": "r²SCAN, with Bader's analysis of the density", "program": "our DFT code", "known_error": "In our tests on over 100 crystals, our DFT code's and VASP's mean charges of an element differed by 0.01 e in the median, and by about 0.3 e at most, in perchlorates, where our DFT code's match a calculation with all the electrons."}, "notes": ["Sites are numbered by element in the order of the structure's list, and are given only where an element's atoms differ by 0.05 e or more.", "A Bader charge is not an oxidation state: in a salt it's usually smaller, and in an alloy it also counts how the atoms share the space.", "Our own script averages the atoms' charges, and gives any maximum of the density on a bond between two like atoms of a non-metal or metalloid to those atoms.", "Electrons between the atoms, as in an electride, count as an atom's unless the density has a maximum there."], "values": {"mean_charges_e": {"La": 1.26, "Ni": -1.21, "In": -0.62, "Al": 0.53}, "charges_of_unlike_sites_e": {"Ni1": -1.4, "Ni2": -1.03}, "mean_basin_volumes_Å3": {"La": 23.6, "Ni": 19.8, "In": 27.2, "Al": 17.3}}, "structure": {"cell": {"a": 11.682, "b": 4.44, "c": 5.161, "beta": 101.43}, "sites": [["La", "2a", 0, 0, 0], ["La", "2a", 0.252, 0, 0.6372], ["Ni", "2a", 0.3127, 0, 0.1738], ["Ni", "2a", 0.9047, 0, 0.4284], ["In", "2a", 0.5308, 0, 0.5015], ["Al", "2a", 0.715, 0, 0.1332]], "relaxed_in": "r²SCAN", "starting_structure": "a calculated one from the Open Quantum Materials Database"}, "ground_state": {"method": "r²SCAN", "program": "our DFT code", "energy_above_hull_meV_per_atom": 17, "magnetic_order": "none"}, "run_times": {"this_property": ["Our DFT code, r²SCAN single point with Bader charges (6 atoms, 720 k-points): 68 s on 4 vCPUs (AMD EPYC)."]}}